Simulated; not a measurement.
{"formula": "La2YSbO7", "space_group": "Imma", "property": "Seebeck coefficient against doping and temperature", "of": {"carriers": "electrons"}, "method": {"name": "Boltzmann equation at a constant relaxation time, on r²SCAN's bands with spin–orbit coupling", "program": "The DFT code and BoltzTraP2 26.3.1", "known_error": "In our only tests with gaps over 1 eV in r²SCAN, on three oxides and TiCoSb, whose gaps reach 2.2 eV, it fell short of all 14 measured coefficients, typically by a third."}, "notes": ["BoltzTraP2 interpolated the bands from 110 k-points that symmetry leaves distinct, and misses further points near the edges by about 2 meV.", "Each mass is that of one parabolic band with as many electrons and the same conductivity or Seebeck coefficient.", "The values without an axis are for grains of all orientations side by side.", "While one sign of carrier conducts, the coefficient depends on how the relaxation time changes with energy, and not on its length. The second set of values has scattering in proportion to the density of states, which in doped crystals missed measurements by more, nearly always falling short, and sometimes had the wrong sign.", "The highest power factor is sought among the dopings of 10¹⁷ to 10²¹ per cm³ that give the coefficient the carriers' own sign, and leave the Fermi level within 0.5 eV of the gap.", "Doping only moves the Fermi level in the static crystal's bands, which is crude at 10²¹ per cm³. Phonon drag and polarons are left out, and whether the crystal can be so doped or so heated isn't calculated.", "The remaining notes are on the crystal's structure and ground state.", "The gap in r²SCAN is typically 20 to 30% too narrow, by our tests."], "caution": "Some of these results are doubtful; see the notes after them.", "values": {"net_doping_per_cm3": [1e+18, 1e+19, 1e+20, 1e+21], "seebeck_coefficient_microvolt_per_K": {"300 K": [-415, -224, -75, null], "600 K": [-507, -311, -135, -34], "900 K": [-562, -365, -180, -48]}, "seebeck_coefficient_with_scattering_by_density_of_states_microvolt_per_K": {"300 K": [-363, -177, -45, null], "600 K": [-453, -258, -89, 6], "900 K": [-504, -307, -125, 5]}, "seebeck_coefficient_by_axis_microvolt_per_K": {"a": {"300 K": [-416, -224, -76, null], "600 K": [-508, -312, -137, -36], "900 K": [-564, -367, -182, -49]}, "b": {"300 K": [-416, -224, -76, null], "600 K": [-508, -312, -136, -42], "900 K": [-564, -368, -183, -59]}, "c": {"300 K": [-415, -223, -74, null], "600 K": [-505, -309, -133, -23], "900 K": [-558, -361, -174, -32]}}, "conductivity_over_relaxation_time_1e18_per_ohm_m_s": {"300 K": [0.05, 0.49, 4.5, null], "600 K": [0.047, 0.46, 4.3, 28], "900 K": [0.043, 0.43, 4.1, 26]}, "conductivity_over_relaxation_time_by_axis_1e18_per_ohm_m_s": {"a": {"300 K": [0.044, 0.44, 4.1, null], "600 K": [0.042, 0.41, 3.9, 27], "900 K": [0.039, 0.39, 3.7, 25]}, "b": {"300 K": [0.051, 0.5, 4.7, null], "600 K": [0.048, 0.47, 4.5, 32], "900 K": [0.044, 0.44, 4.2, 30]}, "c": {"300 K": [0.054, 0.54, 4.9, null], "600 K": [0.05, 0.5, 4.6, 26], "900 K": [0.046, 0.46, 4.3, 24]}}, "fermi_level_above_the_conduction_band_bottom_eV": {"300 K": [-0.06, 0.01, 0.13, null], "600 K": [-0.18, -0.05, 0.11, 0.5], "900 K": [-0.32, -0.13, 0.08, 0.48]}, "conductivity_mass_in_electron_masses": {"300 K": [0.57, 0.57, 0.62, null], "600 K": [0.61, 0.61, 0.65, 1.0], "900 K": [0.65, 0.66, 0.69, 1.1]}, "seebeck_mass_in_electron_masses": {"300 K": [0.54, 0.55, 0.56, null], "600 K": [0.56, 0.56, 0.57, 0.57], "900 K": [0.57, 0.57, 0.58, 0.54]}, "highest_power_factor_over_relaxation_time_1e10_W_per_m_K2_s": {"300 K": 3.0, "600 K": 7.9, "900 K": 13}, "doping_at_that_power_factor_per_cm3": {"300 K": 3e+19, "600 K": 9e+19, "900 K": 2e+20}, "seebeck_coefficient_at_that_power_factor_microvolt_per_K": {"300 K": -137, "600 K": -140, "900 K": -147}, "gap_of_these_bands_eV": 3.55}, "structure": {"cell": {"a": 7.644, "b": 7.741, "c": 10.881}, "sites": [["La", "4a", 0, 0, 0], ["La", "4c", 0.25, 0.25, 0.25], ["Y", "4d", 0.25, 0.25, 0.75], ["Sb", "4b", 0, 0, 0.5], ["O", "4e", 0, 0.25, 0.1296], ["O", "4e", 0, 0.25, 0.4436], ["O", "4e", 0, 0.25, 0.857], ["O", "16j", 0.1899, 0.0252, 0.6231]], "relaxed_in": "r²SCAN", "starting_structure": "a guess, made by putting other elements into another crystal's structure, and relaxing or resizing it with learned potentials"}, "ground_state": {"method": "r²SCAN", "program": "dft", "energy_above_hull_meV_per_atom": 0, "magnetic_order": "none"}, "notes_on_the_results": {"notes": ["The bands have a gap of 3.55 eV, against a gap of 3.54 eV without spin–orbit coupling. r²SCAN puts empty f bands too low and filled ones too high, so these results would be unreliable if the narrow f bands of La lay near a band edge, which this calculation doesn't tell.", "Within 0.3 eV of their bottom, the conduction bands have minima at Γ (one valley).", "A null Seebeck coefficient at one doping is where the Fermi level would lie over 0.5 eV beyond the gap, which wasn't calculated."]}, "run_times": {"this_property": ["r²SCAN+SOC single point with band energies, 3 runs (22 atoms, 3×3×3 k-mesh): from 26 s (bands at 27 k-points) to 73 s (bands at 92 k-points) on 16 vCPUs (AMD EPYC), summing to 2.1 min.", "BoltzTraP2, band interpolation and Boltzmann transport (22 atoms, 18 bands, 110 irreducible k-points): 7 s on 4 vCPUs (AMD EPYC).", "BoltzTraP2, band interpolation and search for valleys (22 atoms, 18 bands, 110 irreducible k-points): 3 s on 4 vCPUs (AMD EPYC).", "Together these used 34 vCPU-minutes."]}}